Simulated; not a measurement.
{"formula": "TaRuSb", "space_group": "F-43m", "property": "surface energy and band edges", "of": {"face": "(1 1 1)", "terminations": ["Sb, with Ru at 0.89 Å beneath it as cut", "Ta, with Ru at 0.89 Å beneath it as cut"]}, "method": {"name": "r²SCAN on a slab, with HSE06 for the band edges that are marked so", "program": "dft", "known_error": "In our tests on ten faces, ionisation energies were on average 0.4 eV off in HSE06 and 0.8 in r²SCAN, and up to 1.1 and 1.7 too low (MgO), and seven faces' affinities 0.3 and 0.4 eV off on average, and up to 0.9 and 1.2; the surface energy is untested."}, "notes": ["The band edges given are the crystal's own.", "The surface stress is rough: in our test on one face of a metal, it went from 0.8 to 1.9 N/m with the mesh and the thickness.", "The cut breaks 18.3 Ta–Sb (3.08 Å), 6.1 Ru–Sb (2.66 Å) and 6.1 Ta–Ru (2.66 Å) bonds per nm², for the two new faces together.", "The slab's two sides differ, so its energy and stress are their means, and any pair of numbers is in the order of the terminations.", "The slab is bare and stoichiometric. A learned potential (PET-OMat) chose its cut and starting positions, from which r²SCAN relaxed it, with its middle held. A reconstruction may have been missed.", "The values leave out spin–orbit coupling."], "caution": "Some of these results are doubtful; see the notes after them.", "structure": {"cell": {"a": 6.153}, "sites": [["Ta", "4a", 0, 0, 0], ["Ru", "4c", 0.25, 0.25, 0.25], ["Sb", "4b", 0.5, 0.5, 0.5]], "relaxed_in": "r²SCAN", "starting_structure": "a calculated one from the Materials Project", "slab": {"atoms": 18, "thickness_A": 21.3, "surface_cell": {"a": 4.35, "b": 4.35, "gamma": 120.0}}}, "values": {"mean_surface_energy_J_per_m2": 2.09, "ionisation_energy_eV": [5.0, 4.14], "electron_affinity_eV": [4.13, 3.28], "ionisation_energy_hse06_eV": [5.12, 4.37], "electron_affinity_hse06_eV": [3.81, 3.06], "work_function_eV": [4.67, 3.81], "mean_tensile_surface_stress_averaged_over_directions_N_per_m": 0.9, "outer_atoms_move_out_from_slab_middle_A": [{"Sb": -0.14}, {"Ta": -0.13}]}, "ground_state": {"method": "r²SCAN", "program": "dft", "energy_above_hull_meV_per_atom": 0, "magnetic_order": "none"}, "notes_on_the_results": {"notes": ["The slab has no gap, because its faces have states of their own or charge passes between them. Moments or a larger reconstruction could open a gap and lower the energy.", "The band edges in HSE06 rest on its gap for the crystal, of 1.30 eV. In our tests on eight semiconductors of Ru or Ir, HSE06's gaps were 0.3 eV wider than measured on average, and r²SCAN's were the nearer in six.", "HSE06 was run on a mesh that is coarse for a slab with no gap, so its band edges are less sure.", "The remaining notes are on the crystal's structure and ground state.", "Without spin–orbit coupling, a narrow gap in r²SCAN of a compound of Sb, Te, Hg or Tl can be too wide as well as too narrow."]}, "run_times": {"this_property": ["The learned potential PET-OMat, first guess at the structure, which DFT may not use (3 atoms): 7 s on 4 vCPUs (Intel Xeon).", "The learned potential PET-OMat, screening and relaxations of candidate slabs, 3 runs (at most 128 atoms): from 23 s (1 face) to 2.0 min (7 faces) on 16 vCPUs (AMD EPYC), summing to 2.9 min.", "r²SCAN relaxation in a fixed cell, 3 runs (cell with vacuum): from 28 s (12 atoms, 16 k-points, 6 steps) to 84 s (21 atoms, 12 k-points, 5 steps) on 4 vCPUs (Intel Xeon), summing to 2.8 min.", "r²SCAN relaxation in a fixed cell, 4 runs (cell with vacuum): from 12 s (18 atoms, 36 k-points, 5 steps) to 53 s (42 atoms, 36 k-points, 2 steps) on 16 vCPUs (AMD EPYC), summing to 2.2 min.", "r²SCAN relaxation in a fixed cell (30 atoms, 36 k-points, cell with vacuum, 4 steps): 5 s on one H100 GPU.", "r²SCAN single point, 8 runs (cell with vacuum): from 13 s (21 atoms, 35 k-points) to 1.7 min (30 atoms, 81 k-points) on 16 vCPUs, summing to 5.7 min.", "r²SCAN single point, 11 runs: from 6 s (3 atoms, 175 k-points) to 43 s (30 atoms, 16 k-points, cell with vacuum) on 4 vCPUs, summing to 3.7 min.", "r²SCAN single point with band energies (30 atoms, 35 k-points, bands at 26 k-points, cell with vacuum): 53 s on 16 vCPUs (AMD EPYC).", "r²SCAN single point with band energies, 2 runs (3 atoms, bands at 1 k-point): 5 s (6×6×6 k-mesh) and 5 s (5×5×5 k-mesh) on 4 vCPUs (AMD EPYC).", "HSE06 single point with band energies (3 atoms, 6×6×6 k-mesh, bands at 3 k-points): 10 s on 16 vCPUs (Intel Xeon 6975P-C).", "HSE06 single point, 3 runs (cell with vacuum): from 58 s (12 atoms, 25 k-points) to 42 min (30 atoms, 16 k-points) on 16 vCPUs (AMD EPYC), summing to 47 min.", "Together these used 16 vCPU-hours and 5 s of an H100.", "These runs were for 4 cuts of its faces together."]}}